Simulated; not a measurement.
{"property": "migration barrier of a dopant or an impurity", "host": "CoSi2", "host_structure": "fluorite-type", "guest": "Ru", "defect": "Ru on a site of Co, paired with a vacancy of Co", "definition": "The highest point of the lowest path that was found on which the guest can travel without end in at least one direction, counted from the defect's lowest form (a form is a relaxed local minimum). As for diffusion in equilibrium, the path needn't pass through that form, though a guest that starts there has to get out of it first. Only paths on which the vacancy stays within 5.2 Å of the guest's site count, so the path has any way that the vacancy needs round the guest as well as their exchange. At most one host atom may be on a site of another element, and it has to stay near the guest. It leaves out the energy to form the vacancy.", "method": "Plane-wave PAW DFT in our DFT code, on the host's r²SCAN lattice, with the supercell fixed and all atoms free. Forms were relaxed from many starts and joined by climbing-image elastic bands, in r²SCAN at 420 eV, in 96 sites with 2×2×2 k-points. In all it took 35 relaxations and 51 bands in r²SCAN. r²SCAN's barrier is from single points on the deciding structures, at 520 eV with 5×5×5 k-points. It has no spin polarisation. There is no zero-point, thermal, spin–orbit or added dispersion term.", "known_errors": "r²SCAN missed 10 measured activation energies of solutes in Cu and Al by 0.23 eV on average (at worst 0.56 too low). No other host was checked. The search can miss a lower form or path. A second one, with other random starts and twice the effort, moved 3 of 97 barriers by over 0.1 eV. VASP, on the same structures, came within 0.02 eV of 18 r²SCAN barriers of closed-shell defects in hosts with a gap, on average, and 0.11 at worst.", "migration_barrier_eV": {"r2SCAN": 2.38}, "r2SCAN_barrier_is_for_travel": "in all three dimensions", "highest_hop_in_which_the_guest_moves": {"top_over_the_lowest_form_eV": {"r2SCAN": 2.38}, "top_over_its_own_lower_end_in_r2SCAN_as_relaxed_eV": 2.32}, "directions": {"about": "These are r²SCAN's as relaxed, and those by extent count from form A. Directions and planes are in the conventional cell, and stand for their equivalents, which together may span more dimensions than one path does. All but the lowest had a lighter search, and so are upper bounds.", "r2SCAN_barriers_by_extent_of_travel_eV": {"in all three dimensions": 2.39}}, "path": {"about": "Structures and energies here are r²SCAN's as relaxed, before the final single points, and energies count from form A. A letter stands for all of a form's copies by symmetry, and a hop may be taken either way. Up to five of the lowest forms are listed, with those on the path. Other atoms than those named may lie well off their sites.", "forms": {"A": {"r2SCAN_energy_eV": 0.0, "is": "Ru 0.5 Å from a site of Co, with a site of Co empty 3.8 Å from its own. Nearest to the guest are 8 Si at 2.33 to 2.71 Å."}, "B": {"r2SCAN_energy_eV": 0.25, "is": "Ru between the sites, which leaves two sites empty, 3.8 Å apart. Nearest to the guest are 8 Si at 2.34 to 2.57 Å and 5 Co at 2.63 to 2.76 Å."}, "C": {"r2SCAN_energy_eV": 0.59, "is": "Ru between the sites, which leaves two sites empty, 3.8 Å apart. Nearest to the guest are 8 Si at 2.29 to 2.61 Å and at least 4 Co at 2.65 to 2.72 Å."}, "D": {"r2SCAN_energy_eV": 0.87, "is": "Ru on a site of Co, with a site of Co empty 3.8 Å from its own. Nearest to the guest are 8 Si at 2.35 to 2.51 Å and 1 Co at 2.62 Å."}, "E": {"r2SCAN_energy_eV": 1.17, "is": "Ru on a site of Co, with a site of Co empty 3.8 Å from its own. Nearest to the guest are 8 Si at 2.36 to 2.56 Å and 1 Co at 2.59 Å."}}, "hops": [{"hop": 1, "between": ["C", "A"], "largest_moves": "Ru by 2.3 Å", "r2SCAN_energies_along_it_eV": [0.59, 1.31, 2.32, 1.55, 0.52, 0.28, 0.12, 0.0], "is_the_highest": true}, {"hop": 2, "between": ["E", "A"], "largest_moves": "Co by 2.5 Å", "r2SCAN_energies_along_it_eV": [1.17, 1.35, 1.94, 2.39, 1.74, 0.69, 0.14, 0.0]}], "a_sequence_of_hops_that_repeats": [1, 1, 2, 2], "at_the_highest_saddle": "Nearest to the guest are 4 Si at 2.25 Å and 3 Co at 2.79 to 2.80 Å."}, "r2SCAN_as_relaxed_by_sites_in_the_supercell_eV": {"96": 2.39}, "structures": {"about": "The cells are the host's r²SCAN ones. The atoms are those within 4.5 Å of the guest, in Å from it, as r²SCAN relaxed them. The saddle needn't lie beside the lowest form.", "space_group": "Fm-3m (225)", "conventional_cell_ang": [[5.315, 0.0, 0.0], [0.0, 5.315, 0.0], [0.0, 0.0, 5.315]], "supercell_ang": [[0.0, -10.63, 0.0], [-10.63, 0.0, 0.0], [0.0, 0.0, -10.63]], "lowest_form": ["Ru 0.00 0.00 0.00", "Si -1.57 1.57 -0.69", "Si 1.78 1.12 -1.03", "Si -1.12 -1.78 -1.03", "Si -1.15 1.15 1.76", "Si 1.62 -1.62 -1.03", "Si 1.59 1.09 1.67", "Si -1.09 -1.59 1.67", "Si 1.54 -1.54 1.62", "Co 0.16 2.24 -2.14", "Co -2.24 -0.16 -2.15", "Co 2.96 -0.27 -2.33", "Co 0.27 -2.96 -2.33", "Co 2.96 2.41 0.36", "Co -2.41 -2.96 0.36", "Co 0.23 2.40 2.99", "Co -2.40 -0.23 2.99", "Si -1.07 1.07 -3.69", "Si -1.06 3.83 -1.00", "Si -3.83 1.06 -1.00", "Si 1.58 1.06 -3.63", "Si -1.06 -1.58 -3.63", "Co 2.90 -2.90 0.35", "Co 0.26 -2.88 2.98", "Co 2.88 -0.26 2.98", "Si 1.59 3.72 -0.96", "Si -3.72 -1.59 -0.96", "Si -1.08 3.75 1.72", "Si -3.75 1.08 1.72", "Si 1.60 -1.60 -3.64", "Si 1.62 3.73 1.69", "Si -3.73 -1.62 1.69", "Si 4.26 1.06 -0.98", "Si -1.06 -4.26 -0.98"], "highest_saddle": ["Ru 0.00 0.00 0.00", "Si -1.67 -0.11 1.51", "Si -1.67 -0.11 -1.51", "Si 1.58 -0.17 1.60", "Si 1.58 -0.17 -1.60", "Co -0.05 1.11 2.56", "Co -0.05 1.11 -2.56", "Co 2.57 1.10 0.00", "Si -1.33 2.50 -1.30", "Si -1.33 2.50 1.30", "Si 1.31 2.52 1.32", "Si 1.31 2.52 -1.32", "Si -1.37 -2.80 -1.36", "Si -1.37 -2.80 1.36", "Si 1.37 -2.82 -1.37", "Si 1.37 -2.82 1.37", "Co -0.04 3.86 0.00", "Co -2.73 -1.56 2.69", "Co -2.73 -1.56 -2.69", "Co 2.71 -1.57 2.73", "Co 2.71 -1.57 -2.73", "Si 4.01 -0.20 -1.34", "Si 4.01 -0.20 1.34", "Si 1.31 -0.20 4.03", "Si 1.31 -0.20 -4.03", "Si -1.35 -0.21 4.01", "Si -1.35 -0.21 -4.01", "Si -4.06 -0.19 1.35", "Si -4.06 -0.19 -1.35"]}, "warnings_in_any_run_including_those_set_aside": {"cutoff_below_recommended": "The cutoff of 420 eV is below the recommended 500 eV.", "neb_end_point": "The last end point is at least 1.550 eV higher than another geometry on the same side of the energy maximum, so the barrier from this end point is underestimated."}, "run_times": ["a stretch of the search, which is many r²SCAN relaxations and elastic bands, in our DFT code, 4 runs (95 atoms): 1,922 to 6,520 s each on 16 vCPUs (AMD EPYC).", "r²SCAN single point, at the higher cutoff and on the finer mesh, in our DFT code, 4 runs (95 atoms): 234 to 364 s each on 16 vCPUs (AMD EPYC)."]}